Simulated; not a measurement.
{"series": "on hydroxylated anatase TiO₂(001), with 4.7 terminal OH per nm²: Ti(OEt)₄ monomer loses one OEt after another, the first as it arrives from the gas", "what_changes": "the number of ligands already lost", "about": "These values are gathered from the members' own records, and the series may have further members that aren't given here. A pair of members is compared in the methods that have both. The methods disagree on it if two put it in opposite orders, each by more than any stated margin, and it's otherwise too close to tell if one is within that margin. Signs are counted likewise. A percentage is null where the mean size is within the margin. Agreement between methods doesn't show that they're right.", "quantities": [{"quantity": "the reaction energy, in eV", "methods_and_checks": ["Plane-wave PAW DFT on slabs in the DFT code, with no zero-point terms. A learned potential proposed the structures, r²SCAN+rVV10 converged them, and any other method is a single point on those. This sort of step missed our check against measurements. Against 4 measured apparent activation energies, of silanes with silica's OH and of water with Al–CH₃, with zero-point terms added, r²SCAN+rVV10 was off by 0.27 eV on average (31% of their mean size), and too low in 2. On the same structures the error was 0.26 eV (30%) in HSE06-D3(BJ), 0.28 eV (33%) in rev-vdW-DF2, 0.48 eV (56%) in RPBE. Of 5 differences over 0.3 eV between those cases, r²SCAN+rVV10 had the right sign in 3, and was off by 0.45 eV (55%) on average. One reference was measured in supercritical CO₂, and one is our slope through two measured rates. No barrier of a metal precursor, or on a nitride, was checked. As a rough test of energies, one molecule's ligand exchanges in r²SCAN+rVV10 released this share of a whole cycle's measured heat, which includes the film's condensation: 72% for Al₂O₃. RPBE has no dispersion term, so can put a state that dispersion binds, as it does a large adsorbed molecule, far too high. The methods' agreement is therefore also counted without it."], "members": [{"member": "0", "note": "Its own record lists a doubt. In RPBE another of its products lies lower. Its largest rise ends at a product far above its lowest.", "r²SCAN+rVV10": -1.65, "HSE06-D3(BJ)": -1.65, "rev-vdW-DF2": -1.26, "RPBE": 0.27, "ωB97M-V": -1.65}, {"member": "1", "note": "Its own record lists a doubt.", "r²SCAN+rVV10": 1.04, "HSE06-D3(BJ)": 0.79, "rev-vdW-DF2": 0.76, "RPBE": -0.57, "ωB97M-V": 0.97}], "agreement": {"margin": 0.03, "all methods but RPBE": {"on_each_member's_sign": {"agree": 2, "disagree": 0}, "on_each_pair's_order": {"agree": 1, "disagree": 0}}, "all methods": {"on_each_member's_sign": {"agree": 0, "disagree": 2}, "on_each_pair's_order": {"agree": 0, "disagree": 1}}, "HSE06-D3(BJ) against r²SCAN+rVV10": {"on_each_member's_sign": {"agree": 2, "disagree": 0}, "on_each_pair's_order": {"agree": 1, "disagree": 0}, "mean_difference": -0.125, "mean_absolute_difference_as_percent_of_the_mean_size": 9.3, "mean_absolute_difference_in_changes_between_members_as_percent_of_their_mean_size": 9.3}, "rev-vdW-DF2 against r²SCAN+rVV10": {"on_each_member's_sign": {"agree": 2, "disagree": 0}, "on_each_pair's_order": {"agree": 1, "disagree": 0}, "mean_difference": 0.055, "mean_absolute_difference_as_percent_of_the_mean_size": 24.9, "mean_absolute_difference_in_changes_between_members_as_percent_of_their_mean_size": 24.9}, "ωB97M-V against r²SCAN+rVV10": {"on_each_member's_sign": {"agree": 2, "disagree": 0}, "on_each_pair's_order": {"agree": 1, "disagree": 0}, "mean_difference": -0.035, "mean_absolute_difference_as_percent_of_the_mean_size": 2.6, "mean_absolute_difference_in_changes_between_members_as_percent_of_their_mean_size": 2.6}, "RPBE against r²SCAN+rVV10": {"on_each_member's_sign": {"agree": 0, "disagree": 2}, "on_each_pair's_order": {"agree": 0, "disagree": 1}, "mean_difference": 0.155, "mean_absolute_difference_as_percent_of_the_mean_size": 131.2, "mean_absolute_difference_in_changes_between_members_as_percent_of_their_mean_size": 131.2}}}]}